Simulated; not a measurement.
{"formula": "AgCrP2S6", "space_group": "P2/c", "property": "band gap", "method": {"name": "HSE06, without phonons or spin–orbit coupling", "program": "dft", "known_error": "In our tests on 44 magnetic insulators of 3d metals, HSE06 missed the measured gap, mostly an edge of absorption, by 0.7 eV on average, and was usually too wide."}, "notes": ["Whether the gap is direct is judged in the zone of the magnetic cell, which is twice as large as the crystal's primitive cell and folds its bands.", "HSE06 can open a false gap in a magnetic chalcogenide, pnictide or intermetallic compound of V, Cr, Fe, Co or Ni that is really a metal, or make a real gap far too wide: in one of our tests three times the measured one.", "The remaining notes are on the crystal's structure and ground state.", "r²SCAN+rVV10 can choose the wrong magnetic order, or give one to a crystal that really has none."], "values": {"band_gap_eV": 2.23, "gap_type": "indirect", "least_direct_gap_eV": 2.33}, "measured": ["Measured: optical gap 1.32 eV (300 K, absorption onset from transmission and reflection)."], "structure": {"cell": {"a": 6.763, "b": 10.6, "c": 5.877, "beta": 105.82}, "sites": [["Ag", "2e", 0, 0.0626, 0.25], ["Cr", "2e", 0, 0.4217, 0.25], ["P", "4g", 0.1695, 0.2536, 0.797], ["S", "4g", 0.2282, 0.4232, 0.9913], ["S", "4g", 0.2375, 0.2696, 0.4825], ["S", "4g", 0.2847, 0.1033, 0.9818]], "relaxed_in": "r²SCAN+rVV10", "starting_structure": "a measured one from the Crystallography Open Database"}, "ground_state": {"method": "r²SCAN+rVV10", "program": "dft", "energy_above_hull_meV_per_atom": 0, "band_gap_eV": 1.49, "magnetic_order": "antiferromagnetic"}, "run_times": {"this_property": ["HSE06 single point with band energies (40 atoms, 10 k-points, bands at 6 k-points, spin-polarised): 9.2 min on 32 vCPUs (AMD EPYC)."]}}